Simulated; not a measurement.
{"step": "CH3C(C)CCH3* + O* → CH3C(C)CCH2* + OH*", "face": "Ru(0001)", "about": "Part of a network of reactions for the thermal atomic layer deposition of Ru on itself. The slab was cut from the crystal at rev-vdW-DF2's lattice (a = 2.711, c = 4.276 Å), and is 6.4 Å thick, with its lowest 50% of atoms held. In rev-vdW-DF2's tests of this slab with Cl, CO and an adatom, a finer k-mesh than the energies' moved an energy of adsorption by up to 0.01 eV (0.5%), a wider cell (where the site was the same) by 0.01 eV (0.6%), and more held layers by 0.07 eV (3.3%), where the percentages are of those energies' mean size.", "method": "Plane-wave PAW DFT in our DFT code. rev-vdW-DF2 made the structures and vibrations, from starts that learned potentials proposed, and r²SCAN+rVV10, optB88-vdW and RPBE are single points on those structures. optB88-vdW is close kin to rev-vdW-DF2, so their agreement shows little, and RPBE has no dispersion, so it binds large fragments too weakly. A star marks what is adsorbed. Each fragment is alone in its cell on a clean face, where a film that grows is crowded and rough. Energies are electronic, with no zero-point energy unless they say so. The slab is Ru64, with its lowest 32 atoms held, in a cell of 1.02 nm² by 25 Å, with a dipole correction. Its k-mesh is 2×2 shifted for structures and 3×3 shifted for energies, which are extrapolated from a Gaussian smearing of 0.2 eV. Each energy had a search for lower electronic states. rev-vdW-DF2's also tested for a magnet, and the other methods have spin only where it found one. Wavenumbers are with the slab held still, so by the reduced mass the stretch of a bond to one of its atoms is too low, by up to about half where that atom is much the lighter. Reactants and products are each at their lowest found, and apart, from runs that aren't among those timed here. Atoms count as bonded within 1.22 times the sum of their covalent radii plus 0.1 Å, and hollows of different stacking aren't told apart.", "search": "The learned potential PET-MAD began 18 scans and 40 guesses with the bonds half made, and refined the lowest, which it also tried at 24 other places. Another learned potential climbed from 32 copies of the lowest tops. DFT tried 3 of the lowest paths, and a lower one may exist. Moves between sites and conformers are taken to be faster than the step. One calculator jumped between all these structures, which is the likely cause of any warning on its trajectory's energy.", "known_errors": ["Against 15 barriers of small molecules on Ru, Rh, Ir and NiAl, derived from measurements (three are those of functionals that match molecular beams, one of them RPBE), the mean absolute error was 0.41 eV (46% of the mean size) in rev-vdW-DF2, 0.50 (55%) in r²SCAN+rVV10, 0.35 (39%) in optB88-vdW and 0.16 (18%) in RPBE. On average rev-vdW-DF2 put the 7 from the gas 0.56 eV (77%) too low, the 5 splittings on the surface 0.29 eV (31%) too low and the 3 recombinations 0.28 eV (22%) too high. In rev-vdW-DF2, 29 differences between them of over 0.2 eV (0.87 on average) were 58% off, and 86% had the right sign. So rev-vdW-DF2 missed our pass mark (0.2 eV and 25%, with differences under 50% off and 85% right in sign). RPBE met it. Trends between faces are barely tested. No measured case had a halogen, a precursor or a large ligand, or was on Mo or a silicide.", "A random 162 steps were searched again on PET-MAD alone, about three times as hard and from another seed. In rev-vdW-DF2 its top was over 0.1 eV lower (about 14% of a typical barrier) in 24, and that much higher in 11. Only 10 of the lower ones were converged saddles that lead to the products, and those were at most 0.5 eV lower.", "As a test of the program alone, VASP made r²SCAN+rVV10 single points on the same structures for 1099 steps of smaller fragments without spin. Its barriers differed from our DFT code's by a mean 0.004 eV (0.6% of their mean size), and by at most 0.03."], "outcome": "The top is a saddle that was converged on DFT's forces, with a negative curvature along its mode. DFT relaxations from its two sides gave the structures before and after it. Those could stop at 0.05 eV/Å, so either may be a shelf and no true minimum.", "top_above_the_reactants_eV": {"rev-vdW-DF2": 1.35, "r²SCAN+rVV10": 1.42, "optB88-vdW": 1.42, "RPBE": 1.45, "range": "0.10 eV, 7% of their mean size (0.07 eV without RPBE)"}, "reaction_energy_eV": {"rev-vdW-DF2": 0.4, "r²SCAN+rVV10": 0.46, "optB88-vdW": 0.43, "RPBE": 0.45, "range": "0.06 eV, 14% of their mean size (0.06 eV without RPBE)", "signs": "agree"}, "rates": {"about": "By transition-state theory, at kT/h over the highest in free energy of the top and the two sides, with no tunnelling, diffusion or count of equivalent paths. Where two fragments meet, a constant is per site, and is to be multiplied by both coverages. The adsorbate's atoms vibrate harmonically on a rigid slab, with imaginary modes and those under 50 cm⁻¹ raised to that, which understates the entropy of what is loosely bound.", "°C": [200, 300, 400], "forward": {"rev-vdW-DF2_zero_point_change_to_the_top_eV": -0.14, "rev-vdW-DF2_prefactor_over_the_top_at_300_°C_per_s": "2.9e+12", "log10_rate_constant_per_s": {"rev-vdW-DF2": [-0.5, 1.8, 3.4], "r²SCAN+rVV10": [-1.3, 1.1, 2.9], "optB88-vdW": [-1.2, 1.2, 2.9], "RPBE": [-1.6, 0.9, 2.6], "range": [1.1, 0.9, 0.8], "range_without_RPBE": [0.8, 0.7, 0.5]}}, "backward": {"rev-vdW-DF2_zero_point_change_to_the_top_eV": -0.1, "rev-vdW-DF2_prefactor_over_the_top_at_300_°C_per_s": "3.1e+12", "log10_rate_constant_per_s": {"rev-vdW-DF2": [3.5, 5.1, 6.2], "r²SCAN+rVV10": [3.3, 4.9, 6.0], "optB88-vdW": [3.1, 4.8, 5.9], "RPBE": [3.0, 4.6, 5.8], "range": [0.5, 0.5, 0.4], "range_without_RPBE": [0.4, 0.3, 0.3]}}}, "in_rev-vdW-DF2": {"apart": {"CH3C(C)CCH3*": "C to 3 Ru; C to 1 Ru; C to 2 Ru", "O*": "O to 3 Ru", "CH3C(C)CCH2*": "C to 3 Ru; C to 1 Ru (×2); C to 2 Ru", "OH*": "O to 3 Ru"}, "along_the_path": {"before": {"eV_against_the_top_on_the_structures_mesh": -1.25, "parting_C8–H10_Å": 1.1, "forming_H10–O12_Å": 2.68, "bonded": "C to 3 Ru; C to 1 Ru; C to 2 Ru; O to 3 Ru"}, "top": {"eV_against_the_top_on_the_structures_mesh": 0.0, "parting_C8–H10_Å": 1.45, "forming_H10–O12_Å": 1.24, "bonded": "C to 3 Ru; C to 1 Ru (×2); C to 2 Ru; H to 1 Ru; O to 3 Ru"}, "after": {"eV_against_the_top_on_the_structures_mesh": -0.93, "parting_C8–H10_Å": 3.79, "forming_H10–O12_Å": 0.97, "bonded": "C to 3 Ru; C to 1 Ru (×2); C to 2 Ru; O to 3 Ru"}}, "at_the_top": {"bonds_to_the_slab_Å": {"C1–Ru(s)": [1.99, 2.02, 2.07], "C2–Ru(s)": [2.22], "C7–Ru(s)": [2.09, 2.29], "C8–Ru(s)": [2.35], "H10–Ru(s)": [1.95], "O12–Ru(s)": [2.03, 2.04, 2.27]}, "own_bonds_Å": {"C1–C2": 1.45, "C2–C3": 1.51, "C2–C7": 1.45, "C7–C8": 1.47, "H10–O12": 1.24}, "bader_charge_e": -1.47, "bader_charges_e": {"C1": -0.51, "C2": -0.06, "C3": 0.02, "C7": -0.26, "C8": -0.26, "O12": -0.95}, "work_function_eV": {"clean": 5.3, "with_it": 4.62}, "d_band_centre_of_the_bonded_atoms_when_clean_eV": -1.46, "largest_move_of_a_slab_atom_Å": 0.13, "wavenumbers_cm-1": "1412i 110 140 162 187 294 304 316 342 364 405 459 516 542 584 593 623 810 953 957 996 1011 1079 1109 1240 1279 1345 1371 1421 1425 1451 2885 2930 2990 3026 3033", "structure_Å": "C1 0.00 0.00 1.24; C2 -0.28 1.10 2.13; C3 0.60 1.39 3.32; H4 0.99 2.42 3.30; H5 0.04 1.25 4.25; H6 1.46 0.70 3.32; C7 -1.40 1.93 1.73; C8 -1.60 3.26 2.34; H9 -1.00 3.44 3.27; H10 -0.65 4.27 1.91; H11 -2.63 3.56 2.53; O12 0.30 4.88 1.38; Ru(s) -1.38 -0.78 0.04; Ru(s) 1.48 -0.75 0.10; Ru(s) 0.09 1.67 0.01; Ru(s) -2.63 1.61 0.07; Ru(s) -1.35 3.98 0.11; Ru(s) 1.52 3.95 0.06; Ru(s) 0.08 6.42 0.06"}}, "run_times": ["a search for a fragment's poses with the learned potential PET-MAD (75 atoms): 210 s on 16 vCPUs (AMD EPYC).", "a search for a step's saddles with the learned potential PET-MAD (76 atoms): 1,367 s on 16 vCPUs (AMD EPYC).", "rev-vdW-DF2 search for a saddle and its ends in our DFT code, with the learned potential PET-MAD choosing the steps (76 atoms): 829 s on 16 vCPUs (AMD EPYC).", "rev-vdW-DF2 relaxation of a slab in our DFT code (64 atoms): 29 s on 16 vCPUs (AMD EPYC).", "rev-vdW-DF2 single point on a slab in our DFT code, with a search for lower electronic states, 3 runs (64 to 76 atoms): 18 to 319 s each on 16 vCPUs (AMD EPYC).", "r²SCAN+rVV10 single point on a slab in our DFT code, with a search for lower electronic states, 2 runs (64 to 76 atoms): 115 to 134 s each on 16 vCPUs (AMD EPYC).", "optB88-vdW single point on a slab in our DFT code, with a search for lower electronic states, 2 runs (64 to 76 atoms): 35 to 53 s each on 16 vCPUs (AMD EPYC).", "RPBE single point on a slab in our DFT code, with a search for lower electronic states, 2 runs (64 to 76 atoms): 31 to 43 s each on 16 vCPUs (AMD EPYC).", "searches for saddles and their ends with a learned potential, and not DFT (76 atoms): 20 s on one shared H100.", "rev-vdW-DF2 force constants of an adsorbate by finite differences in our DFT code, 2 runs (76 atoms): 425 to 490 s each on 16 vCPUs (AMD EPYC)."]}